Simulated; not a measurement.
{"fragment": "H2O2", "formula": "H2O2", "covered_by": "(Cp)*, 3 in the cell, or 1.9 a nm²", "abbreviations": {"Cp": "cyclopentadienyl, C5H5"}, "face": "Ir(111)", "about": "Part of a network of reactions for the thermal atomic layer deposition of Ir on itself. The slab was cut from the crystal at rev-vdW-DF2's lattice (a = 3.859 Å), and is 11.1 Å thick, with its lowest 67% of atoms held. In rev-vdW-DF2's tests of this slab with Cl, CO and an adatom, a finer k-mesh than the energies' moved an energy of adsorption by up to 0.02 eV (1.0%), a wider cell (where the site was the same) by 0.05 eV (2.3%), and more held layers by 0.06 eV (2.9%), where the percentages are of those energies' mean size.", "method": "Plane-wave PAW DFT in our DFT code. rev-vdW-DF2 made the structures and vibrations, from starts that learned potentials proposed, and r²SCAN+rVV10, optB88-vdW and RPBE are single points on those structures. optB88-vdW is close kin to rev-vdW-DF2, so their agreement shows little. RPBE has no dispersion, so it binds large fragments too weakly, to the slab and to each other. A star marks what is adsorbed. Energies are electronic, with no zero-point energy unless they say so. PET-MAD ran with D3 dispersion. The slab is Ir150, with its lowest 100 atoms held, in a cell of 1.61 nm² by 27.5 Å, with a dipole correction. Its k-mesh is 2×2 shifted for structures and 3×3 shifted for energies, which are extrapolated from a Gaussian smearing of 0.2 eV. Each energy had a search for lower electronic states. rev-vdW-DF2's also tested for a magnet, and the other methods have spin only where it found one. In a bond or a structure the slab's atoms are marked (s) and the layer's (l), and z is from the slab's highest atom under the layer alone. Atoms count as bonded within 1.22 times the sum of their covalent radii plus 0.1 Å, and hollows of different stacking aren't told apart. Wavenumbers are with the slab held still, so by the reduced mass the stretch of a bond to one of its atoms is too low, by up to about half where that atom is much the lighter. The layer is held still too, so the stretch of a heavy atom's bond to one of its light atoms can be several times too low. The layer's copies are spectators, and whatever the equation names is added to them. Every structure has that same count, which stay whole on the slab but are arranged anew, and its energy is taken against the layer alone, as its own search arranged it, which needn't be the lowest way. What is added can squeeze the spectators into the rest of a small cell, which can cost more than on a wide face at this coverage. Only a metal atom that is added, bare or in a complex, may bond to spectators, and not if one of its ligands is their like. Any other bond to one counts as another species, and so as another step. Whether such a layer would form, or last at a process's temperature, isn't tested here.", "the_layer_alone_in_rev-vdW-DF2": {"copies_by_their_bonds": {"C to 1 Ir (×5)": 3}}, "known_errors": ["Against 9 binding energies of H, O and small molecules on Ru, Rh and Ir, derived from measurements, the mean absolute error was 0.33 eV (29% of the mean size) in rev-vdW-DF2, 0.49 (43%) in r²SCAN+rVV10, 0.33 (29%) in optB88-vdW and 0.29 (25%) in RPBE. In rev-vdW-DF2, all of them were too strong. RPBE's error is mostly that of NH₃ and two alkanes, which it binds too weakly or not at all. In rev-vdW-DF2, 7 differences between them of over 0.2 eV (0.61 on average) were 25% off, and 100% had the right sign. So rev-vdW-DF2 missed our pass mark (0.2 eV and 25%, with differences under 50% off and 85% right in sign). Trends between faces are barely tested. No measured case had a halogen, a precursor or a large ligand, or was on Mo or a compound.", "That check is of clean faces. Among spectators only two values were checked, water's binding among O on Ru and CO's barrier to burning among O on Rh (with 0.44 of a layer, against the measured 0.5), and the mean absolute error was 0.18 eV (20% of the mean size) in rev-vdW-DF2, 0.33 (37%) in r²SCAN+rVV10, 0.18 (21%) in optB88-vdW and 0.27 (30%) in RPBE. These are too few for a pass.", "A lower arrangement may exist. A fragment that is no step's reactant has seldom had such a start.", "Of 161 random states and tops on covered faces, a search twice as long from another seed found one lower by over 0.1 eV for 29 (18%), by 1.12 eV at most, and only a higher one for 25. It found one for 1 of the 2 that had none.", "In 14 random cases with no spin in the narrower cells, VASP's r²SCAN+rVV10 gave the saddles' heights over their two ends within 0.008 eV of this program's on average (1.0% of their mean size), and 0.04 eV at worst."], "search": "The learned potential PET-MAD relaxed 69 starts, and then 32 changes to the lowest. Some were set aside, as it broke up (1 start). Another learned potential relaxed the lowest again. DFT relaxed 4 of the proposed structures.", "reaction": "H2O2(g) → H2O2*", "its_energy_eV": {"covered": {"rev-vdW-DF2": -0.68, "r²SCAN+rVV10": -0.86, "optB88-vdW": -0.69, "signs": "differ, but only by RPBE's"}, "clean": {"rev-vdW-DF2": -0.66, "r²SCAN+rVV10": -0.84, "optB88-vdW": -0.66, "RPBE": -0.08}}, "rise_from_the_clean_face_eV": {"rev-vdW-DF2": -0.02, "r²SCAN+rVV10": -0.02, "optB88-vdW": -0.03, "signs": "too near zero to tell"}, "in_rev-vdW-DF2": {"bonded": "O to 1 Ir", "bonded_on_the_clean_face": "O to 1 Ir", "bonds_to_the_slab_Å": {"O1–Ir(s)": [2.29]}, "own_bonds_Å": {"O1–H2": 0.99, "O1–O3": 1.49, "O3–H4": 1.0}, "bader_charge_e": -0.06, "bader_charges_e": {"O1": -0.57, "H2": 0.56, "O3": -0.56, "H4": 0.52}, "work_function_eV": {"the_layer_alone": 4.04, "with_it": 4.21}, "wavenumbers_cm-1": "58 80 103 153 261 358 612 691 1214 1357 3113 3355", "to_the_nearest_spectators_Å": ["O3–H(l) 2.91", "H4–H(l) 3.69", "O1–H(l) 4.05"], "structure_Å": "O1 0.00 0.00 2.13; H2 -0.99 0.04 2.14; O3 0.26 -1.30 2.81; H4 0.20 -1.91 2.01; Ir(s) 0.15 -0.03 -0.16; H(l) 3.13 -1.65 2.48; H(l) 2.82 -4.46 2.57; H(l) 2.22 3.38 2.40"}, "notes": ["Some of the clean face's values are from a cell of another width."], "run_times": ["a search for a fragment's layers with the learned potential PET-MAD (230 atoms): 4,885 s on 16 vCPUs (AMD EPYC).", "anneals by molecular dynamics, and relaxations with a learned potential, and not DFT (180 atoms): 146 s on one shared H100.", "relaxations with a learned potential, and not DFT, 2 runs (180 to 184 atoms): 1 to 2 s each on one shared H100.", "rev-vdW-DF2 relaxation of a slab in our DFT code, 8 runs (180 to 184 atoms): 257 to 419 s each on 16 vCPUs (AMD EPYC, Intel Xeon).", "a run of our DFT code that needed more memory, 3 runs (180 to 184 atoms): 338 to 833 s each on 16 vCPUs (AMD EPYC, Intel Xeon).", "rev-vdW-DF2 single point on a slab in our DFT code, with a search for lower electronic states, 3 runs (180 to 184 atoms): 731 to 957 s each on 32 vCPUs (AMD EPYC, Intel Xeon).", "a search for a fragment's poses with the learned potential PET-MAD (154 atoms): 381 s on 16 vCPUs (AMD EPYC).", "a search for a fragment's poses among spectators with the learned potential PET-MAD (184 atoms): 798 s on 16 vCPUs (AMD EPYC).", "r²SCAN+rVV10 single point on a slab in our DFT code, with a search for lower electronic states, 2 runs (180 to 184 atoms): 882 to 1,218 s each on 16 vCPUs (Intel Xeon).", "optB88-vdW single point on a slab in our DFT code, with a search for lower electronic states, 2 runs (180 to 184 atoms): 444 to 454 s each on 16 vCPUs (Intel Xeon).", "RPBE single point on a slab in our DFT code, with a search for lower electronic states, 2 runs (180 to 184 atoms): 328 to 559 s each on 16 vCPUs (AMD EPYC, Intel Xeon).", "rev-vdW-DF2 single point on a slab in our DFT code, with a search for lower electronic states (180 atoms): 213 s on 16 vCPUs (Intel Xeon).", "rev-vdW-DF2 force constants of an adsorbate by finite differences in our DFT code (184 atoms): 1,159 s on 16 vCPUs (AMD EPYC)."]}